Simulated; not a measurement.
{"material": "amorphous SiO₂/largely crystalline HfO₂ with an oxide layer of 75% Pb and 25% Ce", "family": "dipole layers between amorphous silica and largely crystalline hafnia", "design": {"dopant": "Pb", "codopant": "Ce", "share": 25}, "added_cations_1e14_per_cm2": {"Ce": 1.81, "Pb": 5.44}, "method": "Learned potentials made this structure. NEP89 quenched the two films, and PET-MAD relaxed them, and then, with every mass set to 25 u, melted the middle of the stack at 5000 K, held it at 3200 K for 4.5 ps, cooled it to 1400 K in 9 ps and then to 100 K, and relaxed it. r²SCAN at 500 eV (PAW, Γ point, dipole correction) then relaxed it for up to 12 steps, towards 0.12 eV/Å. Atoms tagged 0 stayed where the potentials put them, and those tagged 2 moved as one body. The undoped stacks' and crystalline oxides' values were calculated beforehand in the DFT code, with the same PAW files. A threshold shift is the vacuum step of a blank, which is the same stack with a layer of HfO₂, less this stack's.", "check_against_measurements": "This method missed its check: for six elements, differences between mean shifts were 0.32 V off, where 0.25 was allowed and predicting no change gives 0.44. That supports a large change's direction, and not its size. The other quantities are unchecked. No measured shift was compared for Ce. No measured shift was compared for Pb.", "limits": "There is no silicon channel, gate metal or fixed charge, and the layer was put at the interface by hand. The potentials have no explicit long-range electrostatics. PET-MAD's energies favour large dipoles more than r²SCAN's do, so it probably exaggerates differences between layers. The slab's free faces can set its gap. The melt's height is fixed by an assumed volume for each oxide, which the added thickness mostly repeats.", "note": "This is one small glass. Its step scatters from glass to glass by 0.6 to 1.2 V, depending on the layer, so only the mean of many is a prediction. A state's shares are as the DFT code divides it among the atoms, and another division would give other shares.", "zero_of_the_shifts": "The blank only adds HfO₂ to HfO₂, which should shift nothing, yet its vacuum step lies 0.26 ± 0.05 V from that of the stack with no layer, for an unknown cause. So the zero of these shifts is unsure by about that much, and those from the blank were mostly more negative than the measured ones.", "threshold_shift_of_all_cells_V": {"mean": -0.707, "standard_error": 0.065, "cells": 122, "mean_from_the_stack_with_no_layer": -0.448}, "r2SCAN": {"vacuum_step_hafnia_less_silica_eV": -2.988, "slab_gap_eV": 1.44, "highest_filled_state_shares": {"O": 0.95, "Si": 0.05, "Hf": 0.0, "Pb": 0.0, "Ce": 0.0}, "lowest_empty_state_shares": {"O": 0.04, "Si": 0.0, "Hf": 0.0, "Pb": 0.0, "Ce": 0.95}, "threshold_shift_V": 1.328, "largest_force_left_eV_per_angstrom": 0.078, "dopants": {"Ce": {"effective_coordination_number": 4.65, "oxygen_bond_angstrom": 2.213, "share_of_its_oxygens_on_Si": 0.22, "share_of_its_oxygens_on_Hf": 0.67}, "Pb": {"effective_coordination_number": 3.28, "oxygen_bond_angstrom": 2.354, "share_of_its_oxygens_on_Si": 0.42, "share_of_its_oxygens_on_Hf": 0.58}}, "Si_O_Si_bridges": 44, "oxygens_on_one_Si": 9, "O_O_bonds": 0}, "structure_from_the_learned_potentials": {"cell_angstrom": [10.5, 10.5, 30.0], "elements": "O O O O O O Si O O O O Si O Si O O O O O O Si Si O O O Si O O Si Si O O Si O O O Si Si O O O Si O Si O Si O O O O O Si Si Si O O Si Si O Si O Si O Si O O O Si O O O Si O Hf Hf O O Hf O Hf Hf O O Hf O O Hf O O O O O Hf Hf Hf O O O O O O Hf O Hf O O O Hf O Hf O Hf Hf Hf O O Hf O O O O O O Hf O O O O O O O O Hf O O O Hf Hf O O Hf Hf O O O O Pb O Pb Pb O O O Pb O O O O Ce Pb Ce Pb", "tags": "011100101001001010101011100101000010110010110100011001110010010011011101122211221122222221111111222122221222111221111121211112221121122121222111111111111111111111", "positions_angstrom": [[5.513, 0.102, 5.728], [9.488, 0.846, 10.062], [10.232, 6.37, 12.351], [6.049, 7.235, 10.662], [1.048, 9.253, 6.492], [4.401, 6.578, 8.616], [4.593, 3.621, 10.085], [0.268, 1.223, 5.687], [5.252, 0.345, 12.728], [9.171, 1.807, 7.673], [7.974, 6.078, 5.559], [8.661, 7.506, 15.884], [6.774, 4.021, 6.537], [9.333, 6.546, 8.3], [7.447, 10.202, 18.654], [2.059, 8.61, 8.805], [8.58, 8.486, 11.943], [5.366, 3.629, 8.619], [9.277, 6.728, 9.927], [2.837, 3.448, 9.178], [5.034, 7.754, 9.541], [8.251, 4.642, 6.337], [5.882, 4.622, 10.657], [7.737, 5.946, 12.067], [3.755, 9.818, 18.887], [6.03, 10.327, 8.742], [4.247, 4.987, 6.574], [6.318, 10.476, 10.283], [10.263, 1.562, 8.826], [2.302, 8.788, 10.369], [8.074, 7.434, 7.746], [4.642, 2.486, 6.32], [9.298, 1.867, 6.053], [9.106, 3.44, 5.615], [10.298, 0.782, 12.506], [2.879, 0.58, 6.227], [6.023, 1.015, 11.484], [1.246, 6.117, 11.764], [4.71, 0.629, 8.201], [7.489, 8.835, 5.632], [2.262, 0.8, 13.532], [4.408, 0.924, 6.611], [1.646, 7.533, 11.12], [1.432, 0.878, 12.16], [7.22, 0.104, 7.688], [3.733, 4.893, 12.807], [5.75, 8.758, 8.505], [9.016, 5.047, 7.727], [2.831, 7.26, 6.671], [9.048, 3.034, 11.659], [1.876, 10.141, 11.13], [1.318, 0.357, 6.607], [1.547, 7.996, 7.398], [1.59, 3.417, 10.178], [1.65, 2.283, 11.386], [1.134, 4.883, 10.764], [7.268, 7.373, 6.312], [4.265, 6.544, 6.994], [5.026, 5.941, 12.747], [5.257, 3.793, 7.006], [1.049, 0.831, 8.144], [6.181, 5.874, 11.556], [5.643, 7.14, 6.352], [7.098, 10.354, 6.077], [5.198, 2.218, 10.846], [3.939, 8.587, 10.496], [0.276, 7.023, 7.68], [9.132, 1.458, 11.536], [3.884, 3.935, 14.07], [0.286, 2.997, 9.312], [8.124, 0.929, 5.415], [8.913, 6.984, 11.516], [2.407, 1.879, 20.206], [0.456, 1.883, 24.154], [0.456, 7.138, 24.153], [5.708, 3.036, 24.576], [0.676, 10.18, 18.834], [5.798, 3.488, 18.967], [9.21, 8.288, 24.577], [9.207, 9.723, 23.049], [0.428, 0.958, 20.464], [9.185, 2.102, 20.776], [2.201, 8.286, 24.579], [7.456, 7.139, 24.158], [7.455, 0.634, 22.568], [3.955, 0.634, 22.566], [2.206, 4.472, 23.056], [5.706, 8.287, 24.585], [9.206, 5.845, 24.526], [3.925, 4.425, 18.903], [9.435, 0.26, 17.11], [2.132, 9.947, 20.991], [9.175, 3.535, 19.175], [2.081, 8.689, 19.176], [7.426, 0.781, 20.405], [0.282, 2.345, 18.927], [7.459, 3.36, 22.761], [3.956, 5.885, 22.571], [0.459, 5.876, 22.573], [5.775, 10.022, 20.969], [0.458, 3.351, 22.764], [3.955, 7.136, 24.157], [5.703, 0.596, 24.523], [2.205, 9.721, 23.048], [2.202, 7.847, 17.433], [0.456, 8.6, 22.754], [2.209, 5.843, 24.527], [5.708, 4.476, 23.052], [8.895, 3.475, 17.145], [3.972, 0.491, 20.463], [7.342, 4.902, 18.825], [5.706, 9.724, 23.053], [9.21, 4.474, 23.055], [7.283, 6.176, 20.398], [5.433, 6.991, 19.953], [9.214, 10.058, 20.714], [2.086, 3.335, 18.84], [0.153, 7.784, 19.665], [2.204, 3.033, 24.584], [3.612, 4.164, 11.378], [3.956, 3.359, 22.767], [7.974, 7.712, 19.458], [2.149, 4.628, 20.922], [3.965, 5.731, 20.487], [9.128, 6.017, 15.369], [9.205, 0.593, 24.521], [3.957, 8.607, 22.768], [0.455, 0.627, 22.569], [7.181, 7.17, 16.498], [2.35, 2.48, 17.144], [7.455, 5.886, 22.573], [5.744, 4.622, 20.922], [7.641, 9.529, 13.477], [9.206, 3.035, 24.581], [5.704, 5.845, 24.526], [5.369, 1.881, 20.055], [7.456, 1.89, 24.15], [9.283, 9.121, 18.702], [7.455, 8.608, 22.766], [2.205, 0.591, 24.52], [3.955, 1.886, 24.152], [0.618, 6.042, 20.454], [8.813, 8.649, 14.784], [2.498, 7.088, 20.345], [9.225, 5.049, 20.748], [5.969, 3.179, 17.018], [4.032, 1.842, 14.567], [9.715, 7.866, 17.106], [1.151, 0.568, 16.627], [9.62, 4.044, 13.481], [7.639, 0.921, 12.098], [7.211, 0.44, 15.008], [7.704, 3.523, 14.683], [4.2, 8.818, 13.09], [7.543, 2.294, 18.994], [6.167, 8.381, 13.705], [2.337, 5.802, 12.947], [0.607, 4.924, 18.742], [7.342, 4.817, 16.144], [5.841, 8.479, 18.182], [7.761, 1.447, 16.638], [0.979, 6.246, 16.616]]}, "structure_after_r2SCAN": {"cell_angstrom": [10.5, 10.5, 30.0], "elements": "O O O O O O Si O O O O Si O Si O O O O O O Si Si O O O Si O O Si Si O O Si O O O Si Si O O O Si O Si O Si O O O O O Si Si Si O O Si Si O Si O Si O Si O O O Si O O O Si O Hf Hf O O Hf O Hf Hf O O Hf O O Hf O O O O O Hf Hf Hf O O O O O O Hf O Hf O O O Hf O Hf O Hf Hf Hf O O Hf O O O O O O Hf O O O O O O O O Hf O O O Hf Hf O O Hf Hf O O O O Pb O Pb Pb O O O Pb O O O O Ce Pb Ce Pb", "tags": "011100101001001010101011100101000010110010110100011001110010010011011101122211221122222221111111222122221222111221111121211112221121122121222111111111111111111111", "positions_angstrom": [[5.513, 0.102, 5.728], [9.51, 0.827, 10.064], [10.251, 6.296, 12.331], [6.058, 7.24, 10.644], [1.048, 9.253, 6.492], [4.401, 6.578, 8.616], [4.628, 3.609, 10.097], [0.268, 1.223, 5.687], [5.285, 0.278, 12.694], [9.171, 1.807, 7.673], [7.974, 6.078, 5.559], [9.124, 7.255, 15.515], [6.774, 4.021, 6.537], [9.333, 6.546, 8.3], [8.118, 9.987, 18.264], [2.059, 8.61, 8.805], [8.688, 8.44, 11.752], [5.366, 3.629, 8.619], [9.309, 6.607, 9.913], [2.837, 3.448, 9.178], [5.035, 7.755, 9.53], [8.251, 4.642, 6.337], [5.888, 4.628, 10.66], [7.732, 5.951, 12.066], [4.375, 9.547, 18.477], [6.03, 10.327, 8.742], [4.247, 4.987, 6.574], [6.35, 10.459, 10.276], [10.263, 1.562, 8.826], [2.314, 8.793, 10.364], [8.074, 7.434, 7.746], [4.642, 2.486, 6.32], [9.298, 1.867, 6.053], [9.106, 3.44, 5.615], [10.305, 0.761, 12.52], [2.879, 0.58, 6.227], [6.047, 0.982, 11.478], [1.258, 6.136, 11.73], [4.71, 0.629, 8.201], [7.489, 8.835, 5.632], [2.219, 0.84, 13.601], [4.408, 0.924, 6.611], [1.605, 7.558, 11.094], [1.451, 0.861, 12.182], [7.22, 0.104, 7.688], [3.74, 4.929, 12.812], [5.75, 8.758, 8.505], [9.016, 5.047, 7.727], [2.831, 7.26, 6.671], [9.146, 3.028, 11.66], [1.916, 10.142, 11.161], [1.318, 0.357, 6.607], [1.547, 7.996, 7.398], [1.6, 3.398, 10.169], [1.637, 2.28, 11.416], [1.182, 4.861, 10.782], [7.268, 7.373, 6.312], [4.265, 6.544, 6.994], [5.034, 5.958, 12.728], [5.257, 3.793, 7.006], [1.049, 0.831, 8.144], [6.194, 5.891, 11.539], [5.643, 7.14, 6.352], [7.098, 10.354, 6.077], [5.245, 2.21, 10.858], [3.94, 8.563, 10.506], [0.276, 7.023, 7.68], [9.153, 1.452, 11.523], [3.789, 4.081, 14.166], [0.285, 2.991, 9.328], [8.124, 0.929, 5.415], [8.95, 6.89, 11.475], [3.062, 1.607, 19.741], [1.078, 1.631, 23.749], [1.079, 6.886, 23.747], [6.331, 2.784, 24.17], [1.246, 9.94, 18.462], [6.417, 3.226, 18.618], [9.832, 8.035, 24.172], [9.83, 9.471, 22.643], [1.054, 0.702, 20.063], [9.798, 1.832, 20.405], [2.824, 8.033, 24.173], [8.078, 6.887, 23.752], [8.078, 0.381, 22.162], [4.578, 0.381, 22.16], [2.829, 4.22, 22.65], [6.329, 8.035, 24.179], [9.829, 5.593, 24.12], [4.529, 4.125, 18.508], [10.075, -0.042, 16.613], [2.76, 9.674, 20.579], [9.796, 3.292, 18.826], [2.67, 8.468, 18.721], [8.051, 0.53, 20.014], [0.903, 2.115, 18.577], [8.082, 3.108, 22.355], [4.579, 5.633, 22.165], [1.082, 5.624, 22.167], [6.399, 9.742, 20.564], [1.08, 3.098, 22.358], [4.578, 6.884, 23.751], [6.326, 0.343, 24.117], [2.828, 9.468, 22.642], [2.631, 7.816, 16.888], [1.079, 8.348, 22.349], [2.832, 5.591, 24.121], [6.33, 4.224, 22.646], [9.562, 3.289, 16.829], [4.592, 0.217, 20.056], [7.946, 4.66, 18.442], [6.328, 9.472, 22.648], [9.832, 4.222, 22.649], [7.891, 5.94, 19.992], [6.042, 6.705, 19.527], [9.834, 9.793, 20.346], [2.692, 3.045, 18.358], [0.77, 7.52, 19.242], [2.827, 2.78, 24.178], [3.646, 4.106, 11.435], [4.579, 3.106, 22.361], [8.581, 7.477, 19.079], [2.773, 4.38, 20.542], [4.573, 5.446, 20.074], [9.643, 5.78, 14.995], [9.828, 0.341, 24.116], [4.58, 8.355, 22.362], [1.078, 0.374, 22.164], [7.688, 6.835, 16.18], [2.933, 2.176, 16.661], [8.078, 5.634, 22.168], [6.356, 4.354, 20.526], [7.815, 9.41, 13.304], [9.829, 2.783, 24.175], [6.327, 5.593, 24.12], [6.005, 1.592, 19.667], [8.079, 1.637, 23.745], [9.904, 8.876, 18.3], [8.078, 8.355, 22.361], [2.827, 0.338, 24.114], [4.578, 1.633, 23.746], [1.255, 5.782, 20.023], [9.106, 8.44, 14.465], [3.138, 6.796, 19.764], [9.855, 4.808, 20.354], [6.532, 2.961, 16.667], [4.204, 1.998, 14.61], [10.217, 7.61, 16.697], [1.726, 0.05, 16.014], [10.271, 3.738, 13.335], [7.673, 0.908, 12.08], [7.446, 0.156, 14.94], [8.383, 3.052, 14.544], [4.326, 8.773, 13.106], [8.163, 2.067, 18.623], [6.334, 8.288, 13.547], [2.358, 5.863, 12.915], [1.275, 4.68, 18.328], [7.933, 4.56, 15.836], [6.47, 8.289, 17.812], [8.418, 1.268, 16.261], [1.525, 6.062, 16.138]]}, "run_times": ["melt and quench of 2 cells with the learned potential PET-MAD, 64 runs (162 atoms): 2,190 to 7,304 s each on 4 vCPUs (AMD EPYC, Intel Xeon).", "r²SCAN relaxation, 128 runs (162 atoms): 320 to 14,587 s each on 16 vCPUs (AMD EPYC, Intel Xeon).", "HSE06 single point, 3 runs (162 atoms): 591 to 923 s each on 16 vCPUs (AMD EPYC)."]}